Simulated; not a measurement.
{"formula": "Rb2HoTmSe4", "space_group": "P2/m", "property": "refractive index and optical absorption", "method": {"name": "r²SCAN+rVV10 by independent particles, moved to HSE06's gap, without excitons, local fields, phonons or spin–orbit coupling", "program": "our DFT code", "known_error": "We have no test with 4f electrons held in the core, and in our tests on 54 other crystals with direct gaps over 1.2 eV, it missed the refractive index measured below the gap by 3% on average."}, "notes": ["The 4f electrons of Ho and Tm are held in the core, so every transition from or to them is missing, and the real crystal can absorb light below these onsets.", "The onsets share the error of HSE06's gap. In our tests on six semiconductors with 4f electrons in the core, HSE06's gap was narrower than the measured one, mostly an edge of absorption, by 0.35 eV on average and by up to 0.6.", "The remaining notes are on the crystal's structure and ground state.", "Ho and Tm are calculated as trivalent, with their 4f electrons held in the core, so those moments and levels are left out. Their PAW files are pslibrary's, regenerated with an added f projector that was set by agreement with VASP.", "Tm's empty 4f level may really lie below the conduction band, and narrow the gap.", "The gap in r²SCAN+rVV10 is usually too narrow, unless a real 4f level lies inside it."], "values": {"refractive_index_at_long_wavelengths": 2.27, "electronic_permittivity": 5.14, "refractive_index_at_589_nm": 2.41, "refractive_index_at_589_nm_by_polarisation": {"perpendicular to the ab plane": 2.31, "along b": 2.45, "along a": 2.45}, "birefringence_at_long_wavelengths": 0.1, "birefringence_at_589_nm": 0.138, "abbe_number": null, "onset_of_direct_absorption_at_1_per_μm_eV": 3.55, "onset_above_band_gap_eV": 0.82, "onset_of_direct_absorption_at_10_per_μm_eV": 3.62, "direct_absorption_at_589_nm_per_μm": 0, "efficiency_of_an_ideal_solar_cell_0.5_μm_thick_by_direct_absorption_percent": 0.9}, "structure": {"cell": {"a": 7.19, "b": 4.152, "c": 8.244, "beta": 106.91}, "sites": [["Rb", "1a", 0, 0, 0], ["Rb", "1e", 0.5, 0.5, 0], ["Ho", "1f", 0, 0.5, 0.5], ["Tm", "1g", 0.5, 0, 0.5], ["Se", "2m", 0.2339, 0, 0.696], ["Se", "2n", 0.2701, 0.5, 0.3048]], "relaxed_in": "r²SCAN+rVV10", "starting_structure": "a calculated one from the Alexandria database"}, "ground_state": {"method": "r²SCAN+rVV10", "program": "our DFT code", "energy_above_hull_meV_per_atom": 0, "magnetic_order_without_4f_moments": "none"}, "notes_on_the_results": {"notes": ["Every transition is moved up by 0.47 eV, which makes the least direct gap 2.73 eV, as in HSE06. That is also its band gap.", "The transition across r²SCAN+rVV10's least direct gap, at Γ, is forbidden or nearly so: its Kane energy 2|p|²/m is under 0.01 eV. The first transition at that point whose mean Kane energy is 1 eV or more lies 0.87 eV higher.", "Direct absorption that is under 1 per μm, but can still matter in a thick piece, begins at the least direct gap of 2.73 eV.", "The polarisations' onsets lie close together: their spread, from where one reaches 1 per μm to where all do, is 0.02 eV.", "Up to 10 eV, the mean ε₂, smoothed by 0.1 eV, has peaks of 9.2 at 4.2 eV, 7.9 at 6.6 eV, 7.8 at 7.4 eV and 3.5 at 9.5 eV.", "The mean index rises by 0.1204 from 656 to 486 nm, for an Abbe number of 11.7, which doesn't count, since the crystal absorbs at or near those wavelengths.", "Sunlight (AM1.5G) offers 3.7 mA/cm² above the band gap of 2.73 eV, of which a film 500 nm thick on a mirror, with no reflection at its front, absorbs 0.4. With only the radiative loss of a perfect absorber with that gap, a film's efficiency would be 0.9%."]}, "run_times": {"this_property": ["Our DFT code, HSE06 single point with band energies (8 atoms, 50 k-points, bands at 6 k-points): 2.5 min on 16 vCPUs (Intel Xeon).", "Our DFT code, r²SCAN+rVV10 single point with independent-particle optics (8 atoms, 72 k-points, 36-point k-mesh for the optics, 104 bands, k·p interpolation between the k-points): 2.1 min on 4 vCPUs (Intel Xeon).", "Our DFT code, r²SCAN+rVV10 single point with independent-particle optics (8 atoms, 72 k-points, 1 k-point for the optics, 26 empty bands): 53 s on 4 vCPUs (Intel Xeon).", "Together these used 51 vCPU-minutes."]}}